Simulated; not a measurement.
{"formula": "Hf6Zn5Al", "space_group": "Immm", "property": "Bader charges", "method": {"name": "r²SCAN, with Bader's analysis of the density", "program": "our DFT code", "known_error": "In our tests on over 100 crystals, our DFT code's and VASP's mean charges of an element differed by 0.01 e in the median, and by about 0.3 e at most, in perchlorates, where our DFT code's match a calculation with all the electrons."}, "notes": ["Sites are numbered by element in the order of the structure's list, and are given only where an element's atoms differ by 0.05 e or more.", "A Bader charge is not an oxidation state: in a salt it's usually smaller, and in an alloy it also counts how the atoms share the space.", "Our own script averages the atoms' charges, and gives any maximum of the density on a bond between two like atoms of a non-metal or metalloid to those atoms.", "Electrons between the atoms, as in an electride, count as an atom's unless the density has a maximum there.", "The values leave out spin–orbit coupling."], "values": {"mean_charges_e": {"Hf": 0.98, "Zn": -1.0, "Al": -0.91}, "charges_of_unlike_sites_e": {"Zn1": -0.98, "Zn2": -1.04, "Zn3": -0.97}, "mean_basin_volumes_Å3": {"Hf": 17.0, "Zn": 18.4, "Al": 19.8}}, "structure": {"cell": {"a": 4.635, "b": 6.632, "c": 13.911}, "sites": [["Hf", "4g", 0, 0.2456, 0], ["Hf", "8l", 0, 0.2521, 0.332], ["Zn", "2b", 0, 0.5, 0.5], ["Zn", "4i", 0, 0, 0.1673], ["Zn", "4j", 0.5, 0, 0.3342], ["Al", "2c", 0.5, 0.5, 0]], "relaxed_in": "r²SCAN", "starting_structure": "a calculated one from the Alexandria database"}, "ground_state": {"method": "r²SCAN", "program": "our DFT code", "energy_above_hull_meV_per_atom": 49, "magnetic_order": "none"}, "run_times": {"this_property": ["Our DFT code, r²SCAN single point with Bader charges (12 atoms, 432 k-points): 16 s on 16 vCPUs (AMD EPYC)."]}}